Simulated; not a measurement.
{"formula": "BaBiSbO6", "space_group": "P-31c", "property": "point defect", "of": {"defect": "interstitial H"}, "method": {"name": "r²SCAN supercell at one k-point, searched from several starting structures in PBEsol, corrected for its size, and set against HSE06's band edges", "program": "VASP 6.6.1, with our DFT code for the band edges and the permittivity, and pydefect 0.10.1 for the correction"}, "notes": ["Charges from +1 to −1 were calculated, in a supercell of 54 atoms whose images lie 9.5 Å apart. There, at one mean-value k-point, away from Γ, VASP relaxed ten defect structures with PBEsol, and then, with r²SCAN, the best at each charge that the defect held. A relaxation stops, often at its first step in the second functional, once it is predicted to gain under 4 meV more in the first or 8 meV in the second, and that gain is counted. One that runs out of steps may have up to 50 meV left. The size correction (after Kumagai and Oba) uses a static permittivity of 8.1 to 11.6 by axis.", "Only its likeliest places were calculated, so a lower one may have been missed. Only the nearest neighbours are listed, so longer bonds may be left out. In such a compound of Bi, HSE06's gap may be too wide as well as too narrow, and the levels' depths err with it. The edges' error also passes into the formation energies of charged states, and of those with a shallow or localised carrier.", "The remaining notes are on the crystal's structure and ground state.", "The gap in r²SCAN is typically 20 to 30% too narrow, by our tests."], "caution": "Some of these results are doubtful; see the notes after them.", "structure": {"cell": {"a": 5.469, "c": 11.574}, "sites": [["Ba", "2b", 0, 0, 0], ["Bi", "2c", "1/3", "2/3", 0.25], ["Sb", "2d", "2/3", "1/3", 0.25], ["O", "12i", 0.0149, 0.39, 0.6507]], "relaxed_in": "r²SCAN", "starting_structure": "a calculated one from the Alexandria database"}, "values": {"host_band_gap_eV": 3.36, "stable_charges": [1, 0], "further_charges_may_be_stable": true, "transition_levels": [{"charges": "+1/0", "above_valence_band_eV": null, "below_conduction_band_eV": null}], "formation_energy_with_fermi_level_at_valence_band_top_eV": {"+1": -1.66, "0": null, "-1": 4.07}, "formation_energy_with_fermi_level_in_mid_gap_eV": 0.02, "growth_for_these_energies": {"chemical_potentials_from_elements_at_0_K_eV": {"H": -1.51}, "in_equilibrium_with": ["solid BaBi₂O₆ (structure by analogy)", "solid Bi₄O₇ from the Materials Project", "solid Ba₂Bi₂O₇ (structure by analogy)", "solid Ba(OH)₂·3H₂O from the Materials Project"]}, "unpaired_electrons": {"+1": 0, "0": 1}}, "ground_state": {"method": "r²SCAN", "program": "our DFT code", "energy_above_hull_meV_per_atom": 3, "magnetic_order": "none"}, "notes_on_the_results": {"notes": ["Aligned by the mean electrostatic potential, HSE06's valence-band top lies 0.77 eV below r²SCAN's, and its conduction-band bottom 0.26 eV above r²SCAN's, whose gap is 2.32 eV with the supercell's settings. These values leave out spin–orbit coupling, which widens the ground state's gap by 0.03 eV. Unless it is said below, a deep level stays put while those edges move, so its depth changes by that edge's shift.", "It isn't known whether the defect can turn negative.", "At a charge of +1, it has 1 O at 0.99 Å. At a charge of 0 the defect has the localised electron. 25% of its orbital is on one Bi, with 60% in all on five O nearby. The Bi's 6 bonds to O, of 2.09 to 2.31 Å, lengthen by between 0.06 and 0.16 Å.", "At a charge of −1 it or the atoms near it can rearrange, but the best such structure that was found misses being stable by 0.15 eV where it comes nearest: it has 1 O at 0.98 Å.", "By these energies the crystal can't form from O₂ at 1000 K and 1 bar (−1.10 eV for O), so, of the growths that its competing phases allow, the one that needs the least of that gas is taken, whether or not it is the best. These energies put the crystal 3 meV per atom above its competing phases of other formulas, which is within the functional's error, so it is taken as level with them, which narrows the chemical potentials' range or fixes them. From H₂ gas at 1000 K and 1 bar, whatever else that would form, H⁺ costs −2.46 eV with the Fermi level at the valence-band top.", "The following capture's numbers are only for information, and aren't settled, since the energy of one of its two charges isn't. At a charge of 0 the defect can capture a hole from the valence-band top, which frees 2.22 eV. The atoms then move, by 2.6 amu^½ Å in mass-weighted distance, and give 1.03 eV to phonons, so the emission peaks at 1.19 eV. Of that relaxation, 0.33 eV is the correction for the cell's size, mostly for the ions' polarisation beyond it. The motion and its forces are only those within the cell. By the forces that set off that motion, the phonons' mean energy is 58 meV, and so the Huang–Rhys factor is 18. That makes the band 0.57 eV wide at half its height in the cold, and 0.64 eV at 300 K. The two states' parabolas cross 0.34 eV up, which is the classical barrier to capture without light. Any error in HSE06's gap passes into these energies.", "At a charge of 0 the electron is loosely trapped. In our tests such ones came out up to 1.1 eV deeper than in HSE06, so that charge's energy and levels aren't settled.", "These numbers aren't settled, and are only for information. With the Fermi level at the valence-band top, the formation energy came out at 0.56 eV at a charge of 0. A localised carrier's energy is from an orbital of the distorted cell without it, and moves with its band edge from r²SCAN to HSE06. Counted from the valence-band top, the runs put the level (+1/0) at 2.22 eV.", "Steam and hydrogen's other gaseous compounds are counted only as solids at 0 K, so in a crystal that hydrogen reduces easily the true formation energy is higher. With the Fermi level less than 1.66 eV above the valence-band top its energy is below zero, so it would form until it had pushed the Fermi level back."], "on_the_method": {"known_error": "This sort of defect wasn't checked systematically, but donors' levels deeper than 0.1 eV were 0.4 eV from measured ones on average, and anion vacancies' 0.6 eV; formation energies were 0.5 eV off for Schottky and Frenkel pairs, nearly all in halides, and a like calculation of neutral oxygen vacancies was 0.8 eV off."}}, "run_times": {"this_property": ["Our DFT code, r²SCAN single point (18 atoms, 48 k-points): 9 s on 4 vCPUs (AMD EPYC).", "Our DFT code, HSE06 single point with band energies (18 atoms, 48 k-points, bands at 1 k-point): 61 s on 16 vCPUs (AMD EPYC).", "Our DFT code, r²SCAN single point with band energies (18 atoms, 75 k-points, bands at 4 k-points): 12 s on 4 vCPUs (AMD EPYC).", "Our DFT code, r²SCAN DFPT Γ-point phonons, permittivity and Born charges with their ground state (18 atoms, 75 k-points, further k-points of its own for the field's response): 55 s on 16 vCPUs (AMD EPYC).", "pydefect, finite-size charge corrections, 14 runs: 2 to 3 s each on 4 vCPUs (AMD EPYC), summing to 36 s.", "Its runs, timed or not, include those on the perfect crystal, and any on an element, but not those behind its hull of competing phases."]}}